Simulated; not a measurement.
{"title": "The resistivity that dilute Mo adds to CuAl2", "method": "Plane-wave PAW DFT in our DFT code, at 570 eV with a Fermi–Dirac smearing of 0.1 eV. In a small cell of 96 sites, r²SCAN relaxed each defect from one or more shaken starts with no symmetry, and the lowest end was searched for lower electronic and magnetic states in each functional but LAK, which is run without spin, and only where r²SCAN finds no moment. A moment that gains under 0.01 eV is dropped. That form, and up to two within 0.2 eV of it, were then relaxed with their symmetry held in a large cell of 192 sites at the crystal's own lattice, which chose between them. The resistivity is that of a lone defect in the infinite metal, to all orders in the large cell's self-consistent potential (on 3×3×3 k-points), and is averaged over its equivalent sites and orientations. One at.% is one defect for each 100 of the crystal's atoms. PBEsol, RPBE and LAK take the same structure, scaled to their own volume of the crystal. It's the cold, dilute limit, with no phonons, clusters or Kondo effect, and with no spin–orbit coupling unless that is named.", "our tests": "In our r²SCAN tests on about ten symmetric defects in six good metals, a denser mesh or a smearing of 0.04 eV changed the resistivity by at most 2%, and a cell of half the size by at most 4% (or 5% for one very weak scatterer). On 28 impurities' places, about twice as many fresh starts of the same kinds found nothing lower by more than about 0.01 eV, but other kinds of start often did. The functionals' spread is no bound on the error. Where H, B, C, N, O, F, P, S, Cl or Ar stands for a host atom, it was also searched from farther off that site. That found a lower form or pair at about one site in five, as their records say. Other guests had that search only in a few roomy hosts. About 600 of the searched sites also had a wider search in VASP, which led to a still lower form or pair at about 4% of them, so some of the rest probably have one too.", "lab check": "This method passed its lab check on elemental metals. The main method differed from the measured residual resistivities of 67 solutes and vacancies, in 12 elemental metals, by 30% on average, where our limit for passing is 35%. The 6 vacancies were off by a factor of 1.6 on average (5 too high), and the 12 solutes in cobalt by a factor of 1.6 on average (11 too low). The worst was a magnetic solute, too low by a factor of 4.9 in r²SCAN, but within a quarter in three other functionals. The main method differed from 6 less certain values, among them Ru's only two, by a factor of 2.3 on average. We found no measurement for Rh, Ir or a compound.", "host": {"formula": "CuAl2", "structure": "θ phase", "space group": "I4/mcm (140)", "a, b and c in r²SCAN, Å": [6.001, 6.001, 4.8]}, "defects": [{"defect": "Mo on the Cu site", "the added resistivity in the dilute limit, in µΩ·cm per at.%, as a mean over directions": {"r²SCAN": 18.3, "PBEsol": 17.1, "RPBE": 16.6, "LAK": 18.8}, "the methods' range, as % of their mean": 12, "that resistivity along each axis, in r²SCAN": {"a": 18.7, "c": 17.6}, "that resistivity from the small cell, in r²SCAN": {"relaxed": 18.3, "with the host's atoms left on their sites": 17.5}, "the relaxed defect, in r²SCAN": {"nearest atoms' distances from it, Å (and those of their sites in the perfect crystal)": ["2 Cu at 2.49 (2.40)", "8 Al at 2.60 (2.56)"], "largest move of a host atom, Å": 0.09, "swelling of the crystal at a fixed number of sites, Å³, from the stress": 10.1, "Bader charge, e": -2.96, "host atoms' median Bader charges, e": {"Cu": -2.14, "Al": 1.07}}, "search": {"starts": 1}}, {"defect": "Mo on the Al site", "the added resistivity in the dilute limit, in µΩ·cm per at.%, as a mean over directions": {"r²SCAN": 19.2, "PBEsol": 18.1, "RPBE": 17.4, "LAK": 19.4}, "the methods' range, as % of their mean": 11, "that resistivity along each axis, in r²SCAN": {"a": 20.6, "c": 16.4}, "that resistivity from the small cell, in r²SCAN": {"relaxed": 19.0, "with the host's atoms left on their sites": 18.1}, "the relaxed defect, in r²SCAN": {"nearest atoms' distances from it, Å (and those of their sites in the perfect crystal)": ["1 Al at 2.55 (2.34)", "4 Cu at 2.74 (2.69)", "4 Al at 2.88 (2.93)", "2 Al at 2.88 (3.06)", "2 Al at 3.02 (3.06)"], "largest move of a host atom, Å": 0.21, "distance from the site's middle, Å": 0.36, "swelling of the crystal at a fixed number of sites, Å³, from the stress": -2.2, "Bader charge, e": -0.61, "host atoms' median Bader charges, e": {"Cu": -2.1, "Al": 1.06}}, "search": {"starts": 1}}], "where it sits": {"about": "Each place's energy over the lowest one's, in eV, with any host atom that it replaces returned to the crystal. Vibrations are left out, and this doesn't say how much dissolves. The energies depend on the host's chemical potentials, and are given at the two outer bounds, where one of its own point defects costs nothing. A compound that forms a second phase first can stop an eV or more short of either. A functional is left out if those defects lack it, or if in it they would form by themselves. A place that is lowest at both bounds is lowest at any composition, and otherwise these don't settle it.", "at the bound that is rich in Cu": {"on the Cu site": {"r²SCAN": 1.14, "PBEsol": 0.92, "RPBE": 0.74}, "on the Al site": {"r²SCAN": 0.0, "PBEsol": 0.0, "RPBE": 0.0}}, "at the bound that is rich in Al": {"on the Cu site": {"r²SCAN": 0.0, "PBEsol": 0.0, "RPBE": 0.0}, "on the Al site": {"r²SCAN": 0.19, "PBEsol": 0.41, "RPBE": 0.4}}, "halfway between those": {"on the Cu site": {"r²SCAN": 0.47, "PBEsol": 0.25, "RPBE": 0.17}, "on the Al site": {"r²SCAN": 0.0, "PBEsol": 0.0, "RPBE": 0.0}}}, "series": ["The resistivity of Mo in place of an atom in conductors for wiring", "The resistivity of foreign atoms on the Cu site of CuAl2", "The resistivity of foreign atoms on the Al site of CuAl2"], "structures, in r²SCAN": {"crystal": {"primitive vectors, Å": [[0.0, 0.0, -4.8004], [3.0007, -3.0007, -2.4002], [-3.0007, -3.0007, 2.4002]], "atoms, Å": ["Cu 0 0 -1.2001", "Cu 0 0 -3.6003", "Al 0.9557 -2.045 -2.4002", "Al -0.9557 -3.9564 -2.4002", "Al -0.9557 -2.045 0", "Al 0.9557 -3.9564 -4.8004"], "supercell, in primitive vectors": [[4, -2, 2], [2, -2, -2], [0, 2, -2]]}, "Mo on the Cu site": {"place in the crystal, Å": [0.0, 0.0, -1.2], "nearest atoms, from there": ["Mo 0 0 0", "Cu 0 0 -2.488", "Cu 0 0 2.488", "Al 0.964 -2.096 -1.205", "Al -0.964 -2.096 1.205", "Al 0.964 2.096 1.205", "Al 2.096 -0.964 1.205", "Al 2.096 0.964 -1.205", "Al -0.964 2.096 -1.205", "Al -2.096 0.964 1.205", "Al -2.096 -0.964 -1.205"]}, "Mo on the Al site": {"place in the crystal, Å": [0.956, -2.045, -2.4], "nearest atoms, from there": ["Mo -0.257 -0.257 0", "Cu -1.001 2.09 1.199", "Cu -1.001 2.09 -1.199", "Cu 2.09 -1.001 -1.199", "Cu 2.09 -1.001 1.199", "Al 0.994 0.994 2.27", "Al 0.994 0.994 -2.27", "Al -2.059 -2.059 0", "Al -1.883 0.018 2.366", "Al 0.018 -1.883 -2.366", "Al -1.883 0.018 -2.366", "Al 0.018 -1.883 2.366", "Al 2.952 1.048 0", "Al 1.048 2.952 0", "Al 1.047 -2.976 0", "Al -2.976 1.047 0", "Cu -0.957 2.062 -3.609", "Cu 2.062 -0.957 -3.609", "Cu -0.957 2.062 3.609", "Cu 2.062 -0.957 3.609", "Cu -0.978 -4.009 1.208", "Cu -0.978 -4.009 -1.208", "Cu -4.009 -0.978 1.208", "Cu -4.009 -0.978 -1.208", "Al 4.124 -1.925 0", "Al -1.925 4.124 0"]}}, "run_times": ["r²SCAN relaxation of the perfect crystal in our DFT code (6 atoms): 16 s on 8 vCPUs (AMD EPYC).", "r²SCAN relaxations from several starts, without symmetry, in our DFT code, 2 runs (96 atoms): 719 to 1,442 s each on 16 vCPUs (Intel Xeon 6975P-C, Intel Xeon Platinum 8259CL).", "r²SCAN search for lower electronic states in our DFT code, 2 runs (96 atoms): 339 to 604 s each on 16 vCPUs (AMD EPYC, Intel Xeon 6975P-C).", "PBEsol stresses of the perfect crystal, for its volume, in our DFT code (6 atoms): 25 s on 8 vCPUs (AMD EPYC).", "PBEsol search for lower electronic states in our DFT code, 2 runs (96 atoms): 142 to 279 s each on 16 vCPUs (AMD EPYC, Intel Xeon 6975P-C).", "RPBE stresses of the perfect crystal, for its volume, in our DFT code (6 atoms): 25 s on 8 vCPUs (AMD EPYC).", "RPBE search for lower electronic states in our DFT code, 2 runs (96 atoms): 185 to 283 s each on 16 vCPUs (AMD EPYC, Intel Xeon).", "r²SCAN relaxation in our DFT code, 2 runs (192 atoms): 189 to 324 s each on 16 vCPUs (AMD EPYC, Intel Xeon).", "r²SCAN residual resistivity in our DFT code, 6 runs (96 to 192 atoms): 130 to 590 s each on 16 vCPUs (AMD EPYC, Intel Xeon, Intel Xeon 6975P-C).", "PBEsol residual resistivity in our DFT code, 2 runs (192 atoms): 149 to 582 s each on 16 vCPUs (AMD EPYC 9R45, Intel Xeon).", "RPBE residual resistivity in our DFT code, 2 runs (192 atoms): 218 to 276 s each on 16 vCPUs (AMD EPYC 9R45, Intel Xeon 6975P-C).", "LAK stresses of the perfect crystal, for its volume, in our DFT code (6 atoms): 29 s on 8 vCPUs (AMD EPYC).", "LAK residual resistivity in our DFT code, 2 runs (192 atoms): 288 to 602 s each on 16 vCPUs (AMD EPYC, AMD EPYC 9755).", "r²SCAN single point on the perfect supercell in our DFT code, 2 runs (96 to 192 atoms): 13 to 20 s each on 16 vCPUs (AMD EPYC).", "PBEsol single point on the perfect supercell in our DFT code (192 atoms): 22 s on 16 vCPUs (AMD EPYC).", "RPBE single point on the perfect supercell in our DFT code (192 atoms): 16 s on 16 vCPUs (AMD EPYC).", "r²SCAN stresses of the perfect crystal, for its volume, in our DFT code (6 atoms): 40 s on 8 vCPUs (AMD EPYC)."]}